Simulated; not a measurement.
{"formula": "CoS2", "space_group": "Pa-3", "property": "relaxed structure and ground state", "method": {"name": "BLYP", "program": "dft", "in_general": "The crystal is relaxed with density functional theory in a plane-wave PAW code, using BLYP, a GGA functional, with spin. DFT starts from a learned potential's guess (PET-MAD or PET-OMat) where that lies near the starting structure, and from the starting structure too where the guess goes far. A few collinear magnetic orders are tried wherever a moment survives, and the relaxation keeps the starting symmetry unless such an order lowers it. All this is at 0 K, for perfectly ordered crystals, without zero-point energy, spin–orbit coupling, a Hubbard U or long-range dispersion forces.", "caveats": ["The ground state's runs didn't search the filling of the open d or f shell, so a state of lower energy, perhaps with a gap, may have been missed."]}, "notes": ["The Co ions lie on a symmetry axis with their d level partly filled, and no run started from a Jahn–Teller distortion that alternates from ion to ion. So BLYP could have missed a gap that needs such a distortion, or an order of the orbitals or charges."], "values": {"volume_Å3_per_atom": 15.12, "density_g_per_cm3": 4.5, "formation_energy_eV_per_atom": -0.254, "band_gap_eV": 0.0, "magnetic_order": "ferromagnetic", "net_spin_moment_μB_per_formula_unit": 1.0, "largest_atomic_spin_moment_μB": 0.95}, "structure": {"cell": {"a": 5.661}, "sites": [["Co", "4a", 0, 0, 0], ["S", "8c", 0.3896, 0.3896, 0.3896]], "relaxed_in": "BLYP", "starting_structure": "a measured one from the Crystallography Open Database", "before_relaxation": {"space_group": "Pa-3", "cell": {"a": 5.538}, "sites": [["Co", "4a", 0, 0, 0], ["S", "8c", 0.3899, 0.3899, 0.3899]]}}, "measured": ["Measured at an unlisted temperature: a = 5.538 Å (Nowack et al., Acta Crystallographica B, 1991; COD 9007682). The relaxed volume is 6.8% larger. In the measured cell, the relaxed fractional coordinates put every atom within 0.01 Å of its measured place."], "notes_on_the_results": {"notes": ["Relaxed CoS₂: space group Pa-3, 12 atoms in the primitive cell, 15.12 Å³ per atom, 4.50 g/cm³", "Neighbours: Co has 6 S at 2.38 Å [CoS₆ octahedron, angles 86 to 94°]. S has 1 S at 2.16 Å and 3 Co at 2.38 Å.", "Formation energy: −0.254 eV per atom, from ferromagnetic hcp Co (space group P6_3/mmc) and orthorhombic S₈ (space group Fddd).", "Magnetism: ferromagnetic, with a net moment of 1.00 μB per formula unit (μ₀M = 0.257 T). The moments within atomic spheres, whose radii are about 0.4 of each atom's shortest bond and so grow with it, are Co 0.95 μB.", "This is the lowest state found from 13 collinear starts. On the structure relaxed from parallel spins, rougher runs with fewer k-points give the states these energies in meV per Co, by the share of Co–Co pairs that are opposed: parallel, 0; 1/4 at 4.00 Å and half at 5.66 Å, +34; 1/3 at 4.00 Å and 1/3 at 5.66 Å, +34; 2/3 at 4.00 Å and none at 5.66 Å, +54. With each relaxed and with the full k-points, the best other state of short period lies 47 meV per Co higher. An order that turns over less often, as with two layers up and two down, or unevenly, as with one spin in four, lies closer to parallel spins, at +32 meV per Co with the full k-points, but isn't counted as the best other state. At least one more order whose period is longer than the shortest in its direction lies closer too, and isn't counted either. The list leaves out further states, from +57 up.", "Band gap (BLYP): none, so it is a metal. The density of states at the Fermi level, averaged over about 0.1 eV, is 0.35 per eV per atom. Its spin polarisation is 100%, in favour of the majority spin. It is a half-metal: the minority spin has a gap of 1.35 eV, with the Fermi level 1.00 eV above the gap's lower edge."]}, "run_times": {"this_calculation": ["BLYP single point, 7 runs (12 atoms): from 6 s (54 k-points, spin-polarised) to 33 s (432 k-points, spin-polarised) on 4 vCPUs (Intel Xeon), summing to 2.0 min.", "BLYP single point, 12 runs (spin-polarised): from 8 s (24 atoms, 5×5×5 k-mesh, light settings) to 27 s (24 atoms, 280 k-points) on 16 vCPUs, summing to 3.0 min.", "BLYP relaxation, 3 runs (spin-polarised): from 11 s (12 atoms, 250 k-points, 6 steps) to 2.1 min (24 atoms, 100 k-points, 6 steps) on 16 vCPUs (AMD EPYC), summing to 3.8 min.", "BLYP single point with band energies (12 atoms, 432 k-points, bands at 69 k-points, spin-polarised): 9 s on 16 vCPUs (AMD EPYC).", "BLYP single point with band energies, 2 runs (12 atoms, 432 k-points, spin-polarised): 27 s (bands at 7 k-points) and 33 s (bands at 21 k-points) on 4 vCPUs (Intel Xeon).", "Together these used 2.1 vCPU-hours."]}}